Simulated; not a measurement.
{"formula": "MnAs2O6", "space_group": "P-31m", "property": "relaxed structure and formation energy", "method": {"name": "r²SCAN+U (U = 1.7 eV on Mn)", "program": "dft", "known_error": "On oxides and halides with a U in our tests, it missed measured formation enthalpies by 0.03 eV per atom and volumes by 1% on average. Its competing phases and elements may have used any of our builds. Put on one zero, their energies agreed within 0.13 meV per atom in nine of ten, but about one magnetic run in fifty ended in another state."}, "notes": ["A learned potential took the relaxation's first steps, and DFT finished it. No distortion of lower symmetry was looked for, except any that an order of spins or orbitals brings, so the crystal may be unstable against one.", "The hull is built from a list of measured and predicted phases of these elements, in the same method. Most of those were relaxed by a learned potential and then loosely by DFT, which in a few left the potential's cell as it was.", "The energies of the metals with a U, and of O₂, F₂ and Cl₂, each have a shift that is fitted to measured formation enthalpies.", "The formation energy is relative to Mn's fitted energy, black As (not its usual form) and O₂'s fitted energy.", "Its gap is called direct or indirect in the zone of the magnetic cell, which is 4 times as large as the crystal's primitive cell and folds its bands.", "In our tests on oxides of divalent Mn or Ni, the gap in r²SCAN with a U was mostly too narrow, by up to 1.8 eV.", "r²SCAN+U can choose the wrong magnetic order, or give one to a crystal that really has none."], "values": {"formation_energy_eV_per_atom": -1.64, "energy_above_hull_meV_per_atom": 0, "band_gap_eV": 2.66, "gap_is_direct": false, "least_direct_gap_eV": 2.77, "density_g_per_cm3": 5.29, "volume_Å3_per_atom": 10.49, "magnetic_order": "antiferromagnetic", "kind_of_order_is_decided_in_this_method": true, "net_moment_μB_per_formula_unit": 0.0, "dimensions_of_bonding": 3, "is_polar": false, "nearest_neighbours_Å": {"As–O": 1.83, "Mn–O": 2.22}, "neighbours": {"Mn": "6 O at 2.22 Å [MnO₆ octahedron]", "As": "6 O at 1.83 Å [AsO₆ octahedron, angles 82 to 95°]", "O": "2 As at 1.83 Å (98° apart) and 1 Mn at 2.22 Å"}, "lowest_mixture_of_other_formulas": [{"formula": "Mn2As2O7", "space_group": "C2/m", "share_of_atoms": 0.611, "formation_energy_eV_per_atom": -1.753, "structure_is_from": "the Materials Project"}, {"formula": "As2O5", "space_group": "P2_12_12_1", "share_of_atoms": 0.389, "formation_energy_eV_per_atom": -1.315, "structure_is_from": "the Materials Project"}], "energy_above_that_mixture_meV_per_atom": -57}, "structure": {"cell": {"a": 4.811, "c": 4.711}, "sites": [["Mn", "1a", 0, 0, 0], ["As", "2d", "1/3", "2/3", 0.5], ["O", "6k", 0.369, 0, 0.284]], "relaxed_in": "r²SCAN+U (U = 1.7 eV on Mn)", "before_relaxation": {"source": "a calculated one from the Materials Project", "space_group": "P-31m", "cell": {"a": 4.813, "c": 4.682}, "sites": [["Mn", "1a", 0, 0, 0], ["As", "2d", "1/3", "2/3", 0.5], ["O", "6k", 0.3681, 0, 0.2825]]}}, "measured": ["The measured magnetic order is antiferromagnetic, incommensurate, with k = (0.055, 0.389, 0.136), by neutron diffraction, on a powder, at low temperature (Nakua and Greedan, Journal of Solid State Chemistry, 1995).", "The measured Néel temperature is 13 K (quoted by Reehuis et al., arXiv:1204.0102, 2012).", "A real order can be non-collinear, or repeat over a longer distance than any of the few arrangements that are calculated."], "notes_on_the_results": {"notes": ["Through its 6 O, Mn shares corners with 12 As. Through its 6 O, As shares edges with 3 As, and corners with 6 Mn.", "Learned potentials relaxed some other structures of this formula and put them higher, and DFT didn't calculate them. The nearest is in space group P321, and is estimated to lie about 80 meV per atom higher.", "The relaxed crystal is itself among the listed phases, one from the Materials Project, and the Materials Project or the COD lists a sample in its space group.", "Occupations of the d shells' natural orbitals, out of 1 for each spin, with U = 1.7 eV on Mn: Mn, majority 1.00 × 3, 0.99 × 2 and minority 0.07 × 2, 0.02, 0.01 × 2."]}, "run_times": {"relaxation_and_ground_state": ["r²SCAN+U single point, 10 runs (spin-polarised): from 6 s (9 atoms, 192 k-points, light settings) to 45 s (36 atoms, 128 k-points) on 4 vCPUs, summing to 2.2 min.", "r²SCAN+U single point, 4 runs (spin-polarised, light settings): from 6 s (18 atoms, 90 k-points) to 12 s (36 atoms, 48 k-points) on 16 vCPUs (AMD EPYC), summing to 36 s.", "r²SCAN+U relaxation (9 atoms, 5×5×5 k-mesh, spin-polarised, 7 steps): 14 s on 4 vCPUs (Intel Xeon 6975P-C).", "r²SCAN+U single point with band energies (36 atoms, 128 k-points, bands at 73 k-points, spin-polarised): 39 s on 16 vCPUs (AMD EPYC).", "r²SCAN+U single point with band energies (36 atoms, 128 k-points, bands at 20 k-points, spin-polarised): 5.3 min on 4 vCPUs (AMD EPYC 7R43).", "Together these used 51 vCPU-minutes."]}}